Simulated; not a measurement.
{"guest": "Sc", "face": "RuAl(100)", "about": "Sc in place of Al, from the face inwards. That bears on whether it gathers at the face of a growing film of RuAl, or is buried in it. The face was cut from the crystal with a = 2.99 Å, with Al outermost.", "method": "Plane-wave PAW DFT in VASP 6.6.1, with its usual datasets at 450 eV. rev-vdW-DF2 made the structures, from the proposals of the learned potential PET-MAD. RPBE, BEEF-vdW and r²SCAN+rVV10 are single points on those, with all lengths scaled to each one's own lattice. The face is an ideal one, in a small cell with no other defect, and energies are electronic unless they say otherwise. The slab is Al40Ru32, 11.8 Å thick with its lowest 24 atoms held, in a cell of 0.72 nm² by 25.5 Å. Its k-mesh is 3×3 for structures and 4×4 shifted for energies, which are extrapolated from a Gaussian smearing of 0.2 eV, and have a dipole correction. The slab's runs have no spin, and each state was tested for a magnet from one start in rev-vdW-DF2. Against rev-vdW-DF2's, lengths are +1.0% in RPBE, +0.6% in BEEF-vdW, -0.4% in r²SCAN+rVV10. The guest is counted from solid Sc, and the atom that it replaces from solid Al, which needn't be in equilibrium with this compound.", "search": "One Al atom was replaced in each of 3 of its planes. At each site, PET-MAD relaxed 32 starts up to 1.5 Å off the site, and DFT the lowest one or two that stayed within 2.4 Å of it and left the other atoms on theirs. Any structure in which whole planes of the film had slid was set aside, even if lower, since these values are for the unfaulted film. The guest may be lower between the atoms, on top of the face, or where a neighbour has filled the site, none of which is sought here, and nor is any barrier.", "known_errors": ["Our check against measurements, mostly quoted ones, had only lone atoms in pure metals, with no halogen and only two on a lattice site. It added the interstitials' zero-point energies. For the deepest H's energy against the enthalpy of solution in the bulk, in 14 cases (H), rev-vdW-DF2 was off by a mean 0.11 eV (24% of their mean size), and by 21% in the changes between them, which met our mark. The first figure is 42% in RPBE, 52% in BEEF-vdW and 23% in r²SCAN+rVV10. For the face's state against the deepest, beside the enthalpy of segregation, in 15 cases (C, S, Si and H), rev-vdW-DF2 was off by a mean 0.29 eV (23% of their mean size), and by 56% in the changes between them, which missed our mark. The first figure is 25% in RPBE, 25% in BEEF-vdW and 30% in r²SCAN+rVV10. Those on a lattice site were off by 0.70 eV (50%) and 0.75 eV (79%), against measurements that we had marked beforehand as weak.", "In random samples, the differences between a case's states and tops moved by a mean 0.01 eV (1% of their mean size) and at most 0.10 eV, in 174 cases, with two more k-points each way in rev-vdW-DF2. Lone atoms' formation energies then moved by a mean 0.01 eV (1% of their mean size) and at most 0.14 eV, in 171 cases. The Bader charges' grid wasn't tested.", "Our DFT code, a second code with its own datasets, differed on the energies between states and tops by a mean 0.02 eV (1% of their mean size) and at most 0.14 eV, in 122 cases, and in r²SCAN+rVV10 by a mean 0.02 eV (1% of their mean size) and at most 0.15 eV, in 122 cases. It didn't repeat the formation energies.", "On lattice sites, a larger slab moved those differences in rev-vdW-DF2 by a mean 0.11 eV (13% of their mean size) and at most 0.53 eV, in 18 cases, and the formation energies by a mean 0.09 eV (5% of their mean size) and at most 0.59 eV, in 20 cases.", "Between the atoms, a larger slab moved those differences in rev-vdW-DF2 by a mean 0.08 eV (4% of their mean size) and at most 0.37 eV, in 9 cases, and the formation energies by a mean 0.05 eV (4% of their mean size) and at most 0.20 eV, in 9 cases.", "With three times the starts, on the same potential, 1 of 119 states and 1 of 15 tops were new or over 0.05 eV lower."], "sites": [{"site_under_the_outermost_atoms_Å": 0.0, "the_guest_lies": "in the site", "formation_energy_eV": {"rev-vdW-DF2": -0.51, "RPBE": -0.46, "BEEF-vdW": -0.53, "r²SCAN+rVV10": -0.45, "range": "0.08 eV, 16% of their mean size", "signs": "agree"}, "energy_over_that_at_5.8_Å_eV": {"rev-vdW-DF2": -0.71, "RPBE": -0.81, "BEEF-vdW": -0.77, "r²SCAN+rVV10": -0.81, "range": "0.10 eV, 13% of their mean size", "signs": "agree"}, "in_rev-vdW-DF2": {"move_off_the_site_Å": 0.29, "height_over_the_clean_face's_outermost_atoms_Å": 0.29, "nearest_neighbours_Å": {"Ru": [2.61, 2.61, 2.61, 2.61], "Al": [3.05, 3.05, 3.05, 3.05, 3.05]}, "bader_charge_e": 1.29, "largest_move_of_a_film_atom_Å": 0.05, "it_and_its_neighbours_Å": "Sc 0.00 0.00 0.29; Ru 2.12 0.00 -1.23; Ru 0.00 2.12 -1.23; Ru -2.12 0.00 -1.23; Ru 0.00 -2.12 -1.23; Al 2.14 2.14 0.01; Al 2.14 -2.14 0.01; Al -2.15 2.14 0.01; Al -2.15 -2.15 0.01; Al 0.00 0.00 -2.76"}}, {"site_under_the_outermost_atoms_Å": 2.8, "the_guest_lies": "in the site", "formation_energy_eV": {"rev-vdW-DF2": 0.18, "RPBE": 0.33, "BEEF-vdW": 0.24, "r²SCAN+rVV10": 0.38, "range": "0.20 eV, 71% of their mean size", "signs": "agree"}, "energy_over_that_at_5.8_Å_eV": {"rev-vdW-DF2": -0.02, "RPBE": -0.02, "BEEF-vdW": -0.01, "r²SCAN+rVV10": 0.03, "range": "0.05 eV, of values near zero", "signs": "too near zero to tell"}, "in_rev-vdW-DF2": {"move_off_the_site_Å": 0.0, "height_over_the_clean_face's_outermost_atoms_Å": -2.82, "nearest_neighbours_Å": {"Ru": [2.64, 2.64, 2.64, 2.64, 2.71, 2.71, 2.71, 2.71], "Al": [2.88, 2.96, 2.98, 2.98, 2.98, 2.98]}, "bader_charge_e": 1.37, "largest_move_of_a_film_atom_Å": 0.1, "it_and_its_neighbours_Å": "Sc 0.00 0.00 -2.82; Ru 2.17 0.00 -4.32; Ru 0.00 -2.17 -4.32; Ru 0.00 2.17 -4.32; Ru -2.18 0.00 -4.32; Ru -2.15 0.00 -1.16; Ru 0.00 -2.15 -1.16; Ru 0.00 2.15 -1.16; Ru 2.15 0.00 -1.16; Al 0.00 0.00 0.06; Al 0.00 0.00 -5.78; Al -2.11 2.11 -2.78; Al 2.11 2.11 -2.78; Al -2.11 -2.11 -2.78; Al 2.11 -2.11 -2.78"}}, {"site_under_the_outermost_atoms_Å": 5.8, "the_guest_lies": "in the site", "formation_energy_eV": {"rev-vdW-DF2": 0.19, "RPBE": 0.35, "BEEF-vdW": 0.25, "r²SCAN+rVV10": 0.36, "range": "0.17 eV, 59% of their mean size", "signs": "agree"}, "in_rev-vdW-DF2": {"move_off_the_site_Å": 0.03, "height_over_the_clean_face's_outermost_atoms_Å": -5.77, "nearest_neighbours_Å": {"Ru": [2.66, 2.66, 2.66, 2.66, 2.66, 2.66, 2.66, 2.66], "Al": [2.98, 2.98, 2.98, 2.98, 2.99, 3.01]}, "bader_charge_e": 1.36, "largest_move_of_a_film_atom_Å": 0.1, "it_and_its_neighbours_Å": "Sc 0.00 0.00 -5.77; Ru 2.17 0.00 -7.31; Ru 0.00 2.17 -7.31; Ru 0.00 -2.17 -7.31; Ru -2.17 0.00 -7.31; Ru 0.00 -2.17 -4.22; Ru 2.17 0.00 -4.22; Ru 0.00 2.17 -4.22; Ru -2.17 0.00 -4.22; Al -2.11 2.11 -5.77; Al 2.11 2.11 -5.77; Al -2.11 -2.11 -5.77; Al 2.11 -2.11 -5.77; Al 0.00 0.00 -2.78; Al 0.00 0.00 -8.78"}}], "run_times": ["rev-vdW-DF2 single points on a crystal at several volumes in VASP, 3 runs (1 to 2 atoms): 364 to 442 s each on 16 vCPUs (AMD EPYC).", "RPBE single points on a crystal at several volumes in VASP, 3 runs (1 to 2 atoms): 19 to 56 s each on 16 vCPUs (AMD EPYC).", "BEEF-vdW single points on a crystal at several volumes in VASP, 3 runs (1 to 2 atoms): 347 to 589 s each on 16 vCPUs (AMD EPYC).", "r²SCAN+rVV10 single points on a crystal at several volumes in VASP, 3 runs (1 to 2 atoms): 96 to 231 s each on 16 vCPUs (AMD EPYC).", "a search with the learned potential PET-MAD, 4 runs (72 atoms): 42 to 53 s each on 16 vCPUs (AMD EPYC).", "rev-vdW-DF2 relaxation of a slab in VASP, with the learned potential PET-MAD choosing the steps, 5 runs (72 atoms): 840 to 1,344 s each on 16 vCPUs (AMD EPYC, Intel Xeon).", "rev-vdW-DF2 single point on a slab in VASP, with Bader's charges by critic2, 4 runs (72 atoms): 676 to 852 s each on 16 vCPUs (AMD EPYC, Intel Xeon).", "RPBE, BEEF-vdW and r²SCAN+rVV10 single points on a slab in VASP, 4 runs (72 atoms): 2,734 to 3,395 s each on 16 vCPUs (AMD EPYC, Intel Xeon).", "rev-vdW-DF2 test for spin in VASP, 4 runs (72 atoms): 2,073 to 3,034 s each on 16 vCPUs (AMD EPYC, Intel Xeon)."]}